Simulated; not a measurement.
{"formula": "BeAsBr", "space_group": "Cmcm", "property": "electric field gradients and quadrupole couplings", "method": {"name": "r²SCAN+rVV10", "program": "dft", "known_error": "In our tests on 74 crystals, 83 quadrupole couplings of various elements lay typically 10% from the measured ones, and within 25% four times in five, though small ones can be far off."}, "notes": ["The gradients are for atoms at rest. Vzz is the tensor's principal value of largest size. A coupling is the size of eQVzz/h, for the isotope's tabulated quadrupole moment Q (Stone, IAEA, INDC(NDS)-0833, 2021).", "The remaining notes are on the crystal's structure and ground state.", "The gap in r²SCAN+rVV10 is typically 20 to 30% too narrow, by our tests."], "values": {"sites": {"Be": {"Vzz_1e21_V_per_m2": -0.36, "asymmetry": 0.54, "isotope": "9Be", "quadrupole_coupling_size_MHz": 0.455, "highest_NQR_line_MHz": 0.238}, "As": {"Vzz_1e21_V_per_m2": -29.3, "asymmetry": 0.45, "isotope": "75As", "quadrupole_coupling_size_MHz": 221, "highest_NQR_line_MHz": 114}, "Br": {"Vzz_1e21_V_per_m2": -24.3, "asymmetry": 0.69, "Vzz_axis": "along a", "isotope": "79Br", "quadrupole_coupling_size_MHz": 181, "highest_NQR_line_MHz": 97.6}}}, "structure": {"cell": {"a": 3.902, "b": 18.799, "c": 3.565}, "sites": [["Be", "4c", 0, 0.1026, 0.25], ["As", "4c", 0, 0.5432, 0.25], ["Br", "4c", 0, 0.8265, 0.25]], "relaxed_in": "r²SCAN+rVV10", "starting_structure": "a calculated one from the Open Quantum Materials Database"}, "ground_state": {"method": "r²SCAN+rVV10", "program": "dft", "energy_above_hull_meV_per_atom": 26, "magnetic_order": "none"}, "notes_on_the_results": {"notes": ["By Löwdin's projections, Br's p orbital along the axis of Vzz holds 1.89 electrons, and the two across it 1.65 each on average. These counts move charge from anions to cations, so they compare only between sites with like neighbours, and to about 0.03 electron. In our tests such counts followed large changes of a gradient, but not always those of about 10%.", "The remaining notes are on the crystal's structure and ground state.", "The crystal's relaxation began in space group P-1 with 6 atoms in the primitive cell, and ended within 0.03 Å of the higher symmetry of space group Cmcm."]}, "run_times": {"this_property": ["r²SCAN+rVV10 single point with electric field gradients (6 atoms, 320 k-points): 15 s on 4 vCPUs (Intel Xeon).", "r²SCAN+rVV10 single point (6 atoms, 320 k-points): 19 s on 4 vCPUs (Intel Xeon).", "Together these used 2.3 vCPU-minutes."]}}